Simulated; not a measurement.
{"formula": "LiAlMo2O8", "space_group": "P-1", "property": "electric field gradients and quadrupole couplings", "method": {"name": "r²SCAN", "program": "dft", "known_error": "In our tests on 74 crystals, 83 quadrupole couplings of various elements lay typically 10% from the measured ones, and within 25% four times in five, though small ones can be far off."}, "notes": ["The gradients are for atoms at rest. Vzz is the tensor's principal value of largest size. A coupling is the size of eQVzz/h, for the isotope's tabulated quadrupole moment Q (Stone, IAEA, INDC(NDS)-0833, 2021). A site's number counts its element's sites in the structure's order.", "The remaining notes are on the crystal's structure and ground state.", "In a wide-gap oxide of Ti, V, Nb, Ta, Mo or W, the gap in r²SCAN is typically 0 to 15% below the measured edge of absorption, by our tests."], "caution": "Some of these results are doubtful; see the notes after them.", "values": {"sites": {"Li": {"Vzz_1e21_V_per_m2": 0.07, "asymmetry": 0.97, "isotope": "7Li", "quadrupole_coupling_size_MHz": 0.068, "highest_NQR_line_MHz": 0.039}, "Al": {"Vzz_1e21_V_per_m2": -0.84, "asymmetry": 0.96, "Vzz_axis": "towards a neighbouring O", "isotope": "27Al", "quadrupole_coupling_size_MHz": 2.99, "highest_NQR_line_MHz": 0.796}, "Mo1": {"Vzz_1e21_V_per_m2": 5.35, "asymmetry": 0.73, "isotope": "95Mo", "quadrupole_coupling_size_MHz": 2.84, "highest_NQR_line_MHz": 0.787}, "Mo2": {"Vzz_1e21_V_per_m2": -12.3, "asymmetry": 0.96, "isotope": "95Mo", "quadrupole_coupling_size_MHz": 6.56, "highest_NQR_line_MHz": 1.75}, "O1": {"Vzz_1e21_V_per_m2": -2.19, "asymmetry": 0.48, "isotope": "17O", "quadrupole_coupling_size_MHz": 1.36, "highest_NQR_line_MHz": 0.39}, "O2": {"Vzz_1e21_V_per_m2": 4.4, "asymmetry": 0.38, "isotope": "17O", "quadrupole_coupling_size_MHz": 2.72, "highest_NQR_line_MHz": 0.795}, "O3": {"Vzz_1e21_V_per_m2": 4.05, "asymmetry": 0.3, "isotope": "17O", "quadrupole_coupling_size_MHz": 2.51, "highest_NQR_line_MHz": 0.739}, "O4": {"Vzz_1e21_V_per_m2": 2.38, "asymmetry": 0.61, "isotope": "17O", "quadrupole_coupling_size_MHz": 1.47, "highest_NQR_line_MHz": 0.416}, "O5": {"Vzz_1e21_V_per_m2": 2.41, "asymmetry": 0.64, "isotope": "17O", "quadrupole_coupling_size_MHz": 1.49, "highest_NQR_line_MHz": 0.419}, "O6": {"Vzz_1e21_V_per_m2": 3.94, "asymmetry": 0.23, "isotope": "17O", "quadrupole_coupling_size_MHz": 2.44, "highest_NQR_line_MHz": 0.723}, "O7": {"Vzz_1e21_V_per_m2": 5.08, "asymmetry": 0.97, "isotope": "17O", "quadrupole_coupling_size_MHz": 3.14, "highest_NQR_line_MHz": 0.835}, "O8": {"Vzz_1e21_V_per_m2": 4.45, "asymmetry": 0.4, "isotope": "17O", "quadrupole_coupling_size_MHz": 2.76, "highest_NQR_line_MHz": 0.803}}}, "structure": {"cell": {"a": 6.626, "b": 7.024, "c": 7.184, "alpha": 90.93, "beta": 110.7, "gamma": 105.29}, "sites": [["Li", "2i", 0.2311, 0.0535, 0.2438], ["Al", "2i", 0.4089, 0.5995, 0.8243], ["Mo", "2i", 0.1776, 0.5322, 0.2855], ["Mo", "2i", 0.3328, 0.0771, 0.7893], ["O", "2i", 0.0912, 0.9854, 0.8361], ["O", "2i", 0.1202, 0.5536, 0.8433], ["O", "2i", 0.2514, 0.5396, 0.5477], ["O", "2i", 0.2498, 0.0762, 0.5356], ["O", "2i", 0.281, 0.774, 0.24], ["O", "2i", 0.3136, 0.3681, 0.2207], ["O", "2i", 0.4241, 0.3467, 0.8905], ["O", "2i", 0.4752, 0.8762, 0.8458]], "relaxed_in": "r²SCAN", "starting_structure": "a measured one from the Crystallography Open Database"}, "ground_state": {"method": "r²SCAN", "program": "dft", "energy_above_hull_meV_per_atom": 0, "magnetic_order": "none"}, "notes_on_the_results": {"notes": ["By Löwdin's projections, Al's p orbital along the axis of Vzz holds 0.43 electrons, and the two across it 0.43 each on average. These counts move charge from anions to cations, so they compare only between sites with like neighbours, and to about 0.03 electron. In our tests an imbalance of under 0.2 electron followed the gradient poorly.", "Where the asymmetry is near 1, Vzz's sign and axis say little."]}, "run_times": {"this_property": ["r²SCAN single point with electric field gradients (24 atoms, 144 k-points): 15 s on 16 vCPUs (AMD EPYC).", "r²SCAN single point (24 atoms, 144 k-points): 23 s on 16 vCPUs (AMD EPYC).", "Together these used 10 vCPU-minutes."]}}